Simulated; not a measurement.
{"formula": "AgBi(SO4)2", "space_group": "R-3", "property": "Seebeck coefficient against doping and temperature", "of": {"carriers": "holes"}, "method": {"name": "Boltzmann equation at a constant relaxation time, on r²SCAN's bands with spin–orbit coupling", "program": "The DFT code and BoltzTraP2 26.3.1", "known_error": "In our only tests with gaps over 1 eV in r²SCAN, on three oxides and TiCoSb, whose gaps reach 2.2 eV, it fell short of all 14 measured coefficients, typically by a third."}, "notes": ["BoltzTraP2 interpolated the bands from 56 k-points that symmetry leaves distinct, and misses further points near the edges by about 1 meV.", "Each mass is that of one parabolic band with as many holes and the same conductivity or Seebeck coefficient.", "The values without an axis are for grains of all orientations side by side.", "While one sign of carrier conducts, the coefficient depends on how the relaxation time changes with energy, and not on its length. The second set of values has scattering in proportion to the density of states, which in doped crystals missed measurements by more, nearly always falling short, and sometimes had the wrong sign.", "Doping only moves the Fermi level in the static crystal's bands, which is crude at 10²¹ per cm³. Phonon drag and polarons are left out, and whether the crystal can be so doped or so heated isn't calculated.", "The remaining notes are on the crystal's structure and ground state.", "r²SCAN puts Cu's and Ag's filled d levels too high, so such a compound's gap is typically 0.8 to 1.5 eV too narrow, and can close.", "With spin–orbit coupling a gap in r²SCAN is usually too narrow, so it needn't be nearer the real one than the gap without."], "caution": "Some of these results are doubtful; see the notes after them.", "structure": {"cell": {"a": 5.037, "c": 21.271}, "sites": [["Ag", "3a", 0, 0, 0], ["Bi", "3b", 0, 0, 0.5], ["S", "6c", 0, 0, 0.2568], ["O", "6c", 0, 0, 0.3247], ["O", "18f", 0.0277, 0.2907, 0.7684]], "relaxed_in": "r²SCAN", "starting_structure": "a calculated one from the Alexandria database"}, "values": {"net_doping_per_cm3": [1e+18, 1e+19, 1e+20, 1e+21], "seebeck_coefficient_microvolt_per_K": {"300 K": [738, 539, 342, 153], "600 K": [796, 597, 399, 200], "900 K": [826, 628, 430, 230]}, "seebeck_coefficient_with_scattering_by_density_of_states_microvolt_per_K": {"300 K": [674, 476, 280, 96], "600 K": [756, 558, 360, 163], "900 K": [798, 600, 401, 203]}, "seebeck_coefficient_by_axis_microvolt_per_K": {"a": {"300 K": [738, 540, 343, 154], "600 K": [800, 601, 403, 204], "900 K": [832, 634, 435, 236]}, "c": {"300 K": [737, 538, 341, 151], "600 K": [791, 592, 394, 194], "900 K": [818, 620, 421, 221]}}, "conductivity_over_relaxation_time_1e18_per_ohm_m_s": {"300 K": [0.0061, 0.061, 0.6, 5.1], "600 K": [0.0033, 0.033, 0.32, 2.9], "900 K": [0.002, 0.02, 0.2, 1.8]}, "conductivity_over_relaxation_time_by_axis_1e18_per_ohm_m_s": {"a": {"300 K": [0.0051, 0.051, 0.5, 4.3], "600 K": [0.0028, 0.028, 0.27, 2.5], "900 K": [0.0017, 0.017, 0.17, 1.6]}, "c": {"300 K": [0.0081, 0.081, 0.79, 6.8], "600 K": [0.0042, 0.042, 0.42, 3.7], "900 K": [0.0025, 0.025, 0.25, 2.3]}}, "fermi_level_below_the_valence_band_top_eV": {"300 K": [-0.16, -0.11, -0.04, 0.03], "600 K": [-0.39, -0.28, -0.16, -0.03], "900 K": [-0.64, -0.47, -0.29, -0.1]}, "conductivity_mass_in_electron_masses": {"300 K": [4.6, 4.6, 4.7, 5.5], "600 K": [8.7, 8.7, 8.8, 9.8], "900 K": [14, 14, 14, 16]}, "seebeck_mass_in_electron_masses": {"300 K": [6.6, 6.6, 6.6, 6.3], "600 K": [5.2, 5.2, 5.2, 4.8], "900 K": [4.4, 4.4, 4.4, 4.1]}, "highest_power_factor_over_relaxation_time_1e10_W_per_m_K2_s": {"300 K": 12, "600 K": 12, "900 K": 9.6}, "doping_at_that_power_factor_per_cm3": {"300 K": 7e+20, "600 K": 1e+21, "900 K": 1e+21}, "seebeck_coefficient_at_that_power_factor_microvolt_per_K": {"300 K": 180, "600 K": 200, "900 K": 230}, "gap_of_these_bands_eV": 3.13}, "ground_state": {"method": "r²SCAN", "program": "dft", "energy_above_hull_meV_per_atom": 32, "magnetic_order": "none"}, "notes_on_the_results": {"notes": ["The bands have a gap of 3.13 eV, against a gap of 3.96 eV without spin–orbit coupling.", "Within 0.3 eV of their top, the valence bands have maxima at the zone-boundary point k = (0, 0.5, 1) (3 valleys), at the zone-boundary point k = (0, 0.5, 1) (3 valleys, 0.21 eV lower) and at a point near k = (0, 0.12, 0.1) (one valley, 0.28 eV lower). Here k is in the reciprocal axes of the conventional cell. Valleys with a barrier of under 15 meV between them count as one.", "The highest power factor is sought among the dopings of 10¹⁷ to 10²¹ per cm³ that give the coefficient the carriers' own sign, and leave the Fermi level within 0.5 eV of the gap. At 600 and 900 K it is still rising at one of those limits."]}, "run_times": {"this_property": ["r²SCAN+SOC single point with band energies, 2 runs (12 atoms, 81 k-points): 14 s (bands at 50 k-points) and 18 s (bands at 46 k-points) on 16 vCPUs (Intel Xeon).", "BoltzTraP2, band interpolation and Boltzmann transport (12 atoms, 9 bands, 56 irreducible k-points): 5 s on 4 vCPUs (Intel Xeon).", "BoltzTraP2, band interpolation and search for valleys (12 atoms, 9 bands, 56 irreducible k-points): 2 s on 4 vCPUs (Intel Xeon).", "Together these used 9.0 vCPU-minutes."]}}